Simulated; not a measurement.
{"material": "amorphous SiO₂/largely crystalline HfO₂ with an oxide layer of 50% Dy and 50% Ge", "family": "dipole layers between amorphous silica and largely crystalline hafnia", "design": {"dopant": "Ge", "codopant": "Dy", "share": 50}, "added_cations_1e14_per_cm2": {"Dy": 3.63, "Ge": 3.63}, "method": "Learned potentials made this structure. NEP89 quenched the two films, and PET-MAD relaxed them, and then, with every mass set to 25 u, melted the middle of the stack at 5000 K, held it at 3200 K for 4.5 ps, cooled it to 1400 K in 9 ps and then to 100 K, and relaxed it. r²SCAN in our DFT code at 500 eV (PAW, Γ point, dipole correction) then relaxed it for up to 12 steps, towards 0.12 eV/Å. Atoms tagged 0 stayed where the potentials put them, and those tagged 2 moved as one body. The undoped stacks' and crystalline oxides' values were calculated beforehand in our DFT code, with the same PAW files. A threshold shift is the vacuum step of a blank, which is the same stack with a layer of HfO₂, less this stack's. The learned potential is poor for open 4f shells, so it melted Y in place of Dy, and only the DFT relaxation tells the two apart. There Dy is trivalent, with its 4f electrons held in the core, so their levels are left out of the gap.", "check_against_measurements": "This method missed its check: for six elements, differences between mean shifts were 0.32 V off, where 0.25 was allowed and predicting no change gives 0.44. That supports a large change's direction, and not its size. The other quantities are unchecked. Measured with Dy alone, in other stacks: about −0.25 V from a 1 nm cap, of which an unknown share reached the interface (Van Elshocht et al., Journal of Vacuum Science and Technology B 27, 209, 2009). No measured shift was compared for Ge.", "limits": "There is no silicon channel, gate metal or fixed charge, and the layer was put at the interface by hand. The potentials have no explicit long-range electrostatics. PET-MAD's energies favour large dipoles more than r²SCAN's do, so it probably exaggerates differences between layers. The slab's free faces can set its gap. The melt's height is fixed by an assumed volume for each oxide, which the added thickness mostly repeats.", "note": "This is one small glass. Its step scatters from glass to glass by 0.6 to 1.2 V, depending on the layer, so only the mean of many is a prediction. A state's shares are as our DFT code divides it among the atoms, and another division would give other shares.", "caution": "Some of these results are doubtful; see the notes after them.", "zero_of_the_shifts": "The blank only adds HfO₂ to HfO₂, which should shift nothing, yet its vacuum step lies 0.26 ± 0.05 V from that of the stack with no layer, for an unknown cause. So the zero of these shifts is unsure by about that much, and those from the blank were mostly more negative than the measured ones. This layer's mean shift is negative from the blank and positive from the stack with no layer, so the calculation doesn't show which way it moves a threshold.", "threshold_shift_of_all_cells_V": {"mean": -0.188, "standard_error": 0.068, "cells": 127, "mean_from_the_stack_with_no_layer": 0.074}, "r2SCAN": {"vacuum_step_hafnia_less_silica_eV": 0.03, "slab_gap_eV": 4.106, "highest_filled_state_shares": {"O": 0.95, "Si": 0.0, "Hf": 0.05, "Dy": 0.0, "Ge": 0.0}, "lowest_empty_state_shares": {"O": 0.66, "Si": 0.11, "Hf": 0.06, "Dy": 0.08, "Ge": 0.09}, "threshold_shift_V": -0.764, "largest_force_left_eV_per_angstrom": 0.043, "dopants": {"Dy": {"effective_coordination_number": 4.42, "oxygen_bond_angstrom": 2.214, "share_of_its_oxygens_on_Si": 0.26, "share_of_its_oxygens_on_Hf": 0.63}, "Ge": {"effective_coordination_number": 3.93, "oxygen_bond_angstrom": 1.753, "share_of_its_oxygens_on_Si": 0.07, "share_of_its_oxygens_on_Hf": 0.67}}, "Si_O_Si_bridges": 45, "oxygens_on_one_Si": 6, "O_O_bonds": 0}, "structure_from_the_learned_potentials": {"cell_angstrom": [10.5, 10.5, 29.0], "elements": "O O Si O O O O O O O Si O O O Si Si O O Si Si O O Si Si O O Si O Si Si O Si Si Si Si Si O Si Si O Si O Si O O O O O Si O O O O O O Si O O O O O O O Si O O Si O O O O O O Hf Hf Hf O O O Hf O O O O O Hf O O O Hf Hf Hf O O O Hf O O O O O Hf O O O O O O O Hf O O O O Hf O Hf O O Hf Hf O O O Hf O O O O O Hf O Hf Hf Hf Hf O Hf O O O Hf O Hf O Dy O O O O Ge Dy O O O O Dy O O Dy Ge O Ge O O Ge", "tags": "1010001011010010111101101000001110001111111110101111000010000010000101112211222121112211111212222121121221212212111112122111222222211112111222211111111111111111111111", "positions_angstrom": [[8.521, 8.539, 9.926], [10.096, 2.97, 5.937], [0.942, 10.274, 11.269], [10.276, 7.886, 8.06], [8.275, 9.634, 7.417], [0.673, 5.413, 7.179], [8.18, 4.981, 10.252], [6.567, 9.819, 5.272], [1.208, 6.326, 9.62], [0.639, 1.272, 11.857], [7.968, 6.648, 6.286], [6.052, 6.914, 13.552], [10.433, 0.871, 7.482], [6.603, 4.826, 8.278], [6.309, 8.401, 12.974], [10.237, 1.318, 5.927], [3.215, 7.588, 13.812], [0.07, 3.516, 13.372], [7.584, 1.62, 11.41], [2.263, 5.58, 10.589], [8.426, 7.992, 5.43], [3.781, 2.187, 11.0], [5.005, 3.119, 11.676], [3.906, 7.888, 7.836], [3.561, 6.493, 10.936], [9.047, 0.356, 5.303], [1.273, 0.52, 8.313], [5.052, 3.951, 6.457], [8.095, 9.594, 5.804], [8.754, 8.41, 8.369], [5.678, 4.105, 10.614], [4.754, 7.501, 10.559], [3.142, 2.697, 9.557], [2.573, 0.771, 5.773], [4.541, 2.48, 6.908], [5.128, 10.182, 5.937], [2.346, 9.801, 11.816], [10.184, 2.525, 12.182], [8.622, 9.223, 11.366], [7.85, 8.394, 12.51], [6.622, 5.179, 9.856], [5.784, 9.568, 13.983], [1.026, 4.848, 13.443], [2.759, 4.242, 9.804], [1.54, 5.276, 11.983], [2.347, 10.496, 7.208], [6.054, 1.854, 11.95], [4.578, 6.407, 7.687], [8.984, 3.636, 9.812], [10.204, 3.416, 10.827], [6.093, 6.653, 10.233], [7.922, 2.398, 10.025], [7.896, 7.128, 7.855], [5.435, 1.147, 6.619], [3.135, 2.264, 6.111], [9.962, 4.317, 6.9], [7.72, 0.051, 11.181], [4.354, 2.448, 8.514], [2.32, 7.533, 7.598], [6.473, 6.124, 5.929], [8.878, 5.3, 6.176], [1.109, 0.936, 5.092], [4.238, 8.42, 9.329], [0.96, 6.769, 8.073], [9.624, 3.639, 8.346], [4.681, 8.892, 6.823], [5.628, 5.337, 7.08], [1.877, 1.873, 9.023], [3.78, 10.468, 5.013], [10.162, 9.388, 11.792], [4.566, 5.334, 18.245], [0.888, 10.136, 9.615], [5.824, 5.566, 21.976], [7.078, 2.064, 23.557], [0.422, 1.994, 19.681], [5.917, 2.093, 19.793], [8.547, 5.568, 22.163], [5.824, 2.065, 21.975], [5.786, 0.315, 23.932], [5.654, 9.615, 16.306], [5.785, 7.321, 23.932], [4.472, 1.995, 18.399], [2.401, 5.298, 19.652], [1.052, 3.533, 18.4], [0.532, 3.817, 23.924], [9.663, 7.316, 22.45], [1.165, 0.44, 18.174], [10.197, 7.271, 20.116], [4.626, 3.784, 20.334], [3.889, 3.192, 14.756], [8.376, 0.161, 18.002], [7.081, 9.063, 23.557], [8.602, 3.529, 16.313], [3.299, 2.067, 22.172], [5.827, 9.061, 21.974], [9.661, 3.816, 22.449], [0.532, 0.316, 23.925], [7.177, 7.478, 19.786], [8.548, 9.065, 22.164], [4.893, 7.836, 16.022], [0.768, 9.568, 15.588], [4.411, 7.319, 22.462], [6.876, 2.608, 17.993], [8.228, 7.314, 23.98], [2.973, 3.816, 23.984], [4.72, 7.305, 20.346], [5.785, 3.819, 23.932], [2.167, 6.504, 16.687], [8.226, 3.816, 23.976], [1.824, 9.065, 23.557], [9.859, 3.786, 20.282], [0.531, 7.316, 23.925], [3.268, 0.106, 16.622], [2.408, 9.111, 19.521], [5.918, 5.618, 19.782], [9.332, 1.91, 18.349], [3.148, 3.569, 18.865], [0.575, 5.56, 21.968], [7.134, 3.82, 20.121], [1.825, 5.564, 23.556], [7.08, 5.566, 23.557], [9.66, 9.14, 18.212], [7.12, 0.229, 19.505], [4.942, 9.54, 18.17], [9.662, 0.317, 22.451], [3.296, 9.069, 22.172], [2.972, 0.317, 23.987], [3.297, 5.568, 22.17], [0.571, 2.064, 21.97], [8.228, 0.315, 23.979], [4.413, 0.317, 22.463], [10.011, 0.279, 20.359], [8.423, 3.886, 18.53], [0.512, 9.13, 19.761], [5.817, 8.957, 19.908], [4.413, 3.819, 22.46], [5.245, 8.6, 11.691], [0.531, 5.406, 19.743], [4.53, 5.361, 15.316], [0.574, 9.062, 21.97], [8.545, 2.065, 22.163], [1.826, 2.066, 23.556], [2.971, 7.316, 23.985], [3.288, 0.25, 18.732], [7.295, 8.902, 17.118], [1.443, 7.658, 14.998], [1.048, 1.948, 15.793], [7.211, 5.475, 18.181], [8.659, 2.06, 12.528], [2.403, 1.884, 19.805], [7.16, 2.514, 16.234], [8.485, 7.247, 18.113], [4.671, 0.301, 20.387], [7.324, 0.726, 16.252], [5.781, 2.862, 15.312], [9.864, 5.438, 18.014], [4.13, 0.133, 12.573], [0.248, 5.974, 14.291], [2.158, 4.313, 14.451], [0.567, 3.917, 16.256], [3.612, 5.579, 16.832], [3.564, 1.42, 14.053], [4.62, 6.933, 14.549], [3.064, 3.836, 16.771], [4.501, 3.878, 12.952], [1.518, 0.404, 16.366]]}, "structure_after_r2SCAN": {"cell_angstrom": [10.5, 10.5, 29.0], "elements": "O O Si O O O O O O O Si O O O Si Si O O Si Si O O Si Si O O Si O Si Si O Si Si Si Si Si O Si Si O Si O Si O O O O O Si O O O O O O Si O O O O O O O Si O O Si O O O O O O Hf Hf Hf O O O Hf O O O O O Hf O O O Hf Hf Hf O O O Hf O O O O O Hf O O O O O O O Hf O O O O Hf O Hf O O Hf Hf O O O Hf O O O O O Hf O Hf Hf Hf Hf O Hf O O O Hf O Hf O Dy O O O O Ge Dy O O O O Dy O O Dy Ge O Ge O O Ge", "tags": "1010001011010010111101101000001110001111111110101111000010000010000101112211222121112211111212222121121221212212111112122111222222211112111222211111111111111111111111", "positions_angstrom": [[8.53, 8.522, 9.922], [10.096, 2.97, 5.937], [0.997, 10.223, 11.25], [10.276, 7.886, 8.06], [8.275, 9.634, 7.417], [0.673, 5.413, 7.179], [8.187, 4.956, 10.254], [6.567, 9.819, 5.272], [1.206, 6.301, 9.627], [0.669, 1.23, 11.787], [7.968, 6.648, 6.286], [6.14, 6.752, 13.491], [10.433, 0.871, 7.482], [6.603, 4.826, 8.278], [6.364, 8.27, 12.985], [10.237, 1.318, 5.927], [3.329, 7.266, 13.907], [0.219, 3.391, 13.392], [7.646, 1.579, 11.408], [2.259, 5.552, 10.611], [8.426, 7.992, 5.43], [3.803, 2.183, 11.009], [5.058, 3.064, 11.69], [3.906, 7.888, 7.836], [3.555, 6.483, 10.919], [9.047, 0.356, 5.303], [1.273, 0.52, 8.313], [5.052, 3.951, 6.457], [8.095, 9.594, 5.804], [8.754, 8.41, 8.369], [5.692, 4.078, 10.626], [4.761, 7.471, 10.554], [3.151, 2.688, 9.574], [2.573, 0.771, 5.773], [4.541, 2.48, 6.908], [5.128, 10.182, 5.937], [2.421, 9.78, 11.777], [10.249, 2.488, 12.171], [8.674, 9.171, 11.378], [7.899, 8.312, 12.495], [6.63, 5.15, 9.862], [5.859, 9.413, 14.016], [1.193, 4.704, 13.526], [2.765, 4.233, 9.797], [1.628, 5.187, 12.038], [2.347, 10.496, 7.208], [6.1, 1.784, 11.9], [4.578, 6.407, 7.687], [9.014, 3.621, 9.827], [10.238, 3.422, 10.839], [6.095, 6.625, 10.211], [7.978, 2.36, 10.021], [7.896, 7.128, 7.855], [5.435, 1.147, 6.619], [3.135, 2.264, 6.111], [9.962, 4.317, 6.9], [7.79, 0.01, 11.208], [4.354, 2.448, 8.514], [2.32, 7.533, 7.598], [6.473, 6.124, 5.929], [8.878, 5.3, 6.176], [1.109, 0.936, 5.092], [4.258, 8.412, 9.328], [0.96, 6.769, 8.073], [9.624, 3.639, 8.346], [4.681, 8.892, 6.823], [5.628, 5.337, 7.08], [1.887, 1.865, 9.025], [3.78, 10.468, 5.013], [10.22, 9.335, 11.77], [4.848, 4.957, 18.325], [0.92, 10.101, 9.591], [6.103, 5.152, 22.068], [7.358, 1.65, 23.649], [0.681, 1.601, 19.761], [6.165, 1.696, 19.878], [8.826, 5.154, 22.254], [6.104, 1.65, 22.067], [6.066, -0.099, 24.024], [5.886, 9.331, 16.408], [6.064, 6.906, 24.024], [4.718, 1.609, 18.463], [2.668, 4.902, 19.748], [1.315, 3.159, 18.478], [0.811, 3.402, 24.016], [9.942, 6.902, 22.542], [1.42, 0.143, 18.221], [10.432, 6.858, 20.202], [4.888, 3.389, 20.408], [4.077, 2.986, 14.835], [8.632, -0.23, 18.07], [7.36, 8.648, 23.649], [8.823, 3.171, 16.394], [3.578, 1.653, 22.264], [6.106, 8.647, 22.066], [9.94, 3.402, 22.541], [0.812, -0.099, 24.016], [7.43, 7.112, 19.875], [8.828, 8.651, 22.256], [5.135, 7.578, 16.03], [0.955, 9.34, 15.635], [4.69, 6.905, 22.554], [7.08, 2.281, 18.072], [8.507, 6.9, 24.072], [3.252, 3.402, 24.076], [4.979, 6.905, 20.425], [6.064, 3.404, 24.024], [2.452, 6.233, 16.843], [8.505, 3.402, 24.068], [2.103, 8.651, 23.649], [10.127, 3.384, 20.367], [0.81, 6.902, 24.016], [3.503, -0.23, 16.675], [2.634, 8.75, 19.591], [6.176, 5.228, 19.889], [9.563, 1.53, 18.434], [3.407, 3.189, 18.933], [0.854, 5.146, 22.06], [7.41, 3.399, 20.234], [2.104, 5.15, 23.648], [7.359, 5.152, 23.649], [9.925, 8.759, 18.305], [7.369, -0.149, 19.566], [5.17, 9.17, 18.25], [9.941, -0.097, 22.543], [3.576, 8.654, 22.263], [3.252, -0.097, 24.078], [3.576, 5.154, 22.262], [0.851, 1.65, 22.062], [8.507, -0.099, 24.071], [4.692, -0.097, 22.555], [10.282, -0.118, 20.444], [8.667, 3.495, 18.636], [0.753, 8.715, 19.88], [6.053, 8.57, 19.994], [4.692, 3.404, 22.552], [5.283, 8.519, 11.711], [0.797, 5.001, 19.833], [4.774, 5.11, 15.399], [0.853, 8.647, 22.061], [8.824, 1.651, 22.255], [2.105, 1.652, 23.648], [3.25, 6.902, 24.077], [3.516, -0.119, 18.803], [7.531, 8.554, 17.206], [1.654, 7.397, 15.209], [1.315, 1.691, 15.85], [7.476, 5.095, 18.315], [8.713, 2.057, 12.517], [2.664, 1.519, 19.9], [7.354, 2.188, 16.317], [8.735, 6.873, 18.212], [4.915, -0.097, 20.464], [7.524, 0.398, 16.339], [5.972, 2.545, 15.378], [10.123, 5.05, 18.091], [4.237, 0.044, 12.569], [0.426, 5.798, 14.418], [2.328, 4.111, 14.499], [0.756, 3.624, 16.361], [3.879, 5.281, 16.944], [3.681, 1.259, 14.086], [4.782, 6.668, 14.587], [3.3, 3.555, 16.824], [4.653, 3.754, 13.035], [1.759, 0.139, 16.422]]}, "notes_on_the_results": {"known_limit": "Where our DFT code holds a lanthanide's 4f shell in the core, it uses pslibrary's PAW files with an added f projector. That projector was set by agreement with VASP, so a repeat in VASP isn't wholly independent. "}, "run_times": ["melt and quench of 2 cells with the learned potential PET-MAD, 64 runs (166 atoms): 1,964 to 5,375 s each on 4 vCPUs (AMD EPYC, Intel Xeon).", "r²SCAN relaxation in our DFT code, 128 runs (166 atoms): 105 to 1,311 s each on 16 vCPUs (AMD EPYC, Intel Xeon).", "HSE06 single point in our DFT code, 4 runs (166 atoms): 472 to 553 s each on 16 vCPUs (AMD EPYC)."]}